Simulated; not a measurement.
{"material": "amorphous SiO₂/largely crystalline HfO₂ with an oxide layer of 75% Dy and 25% Cs", "family": "dipole layers between amorphous silica and largely crystalline hafnia", "design": {"dopant": "Dy", "codopant": "Cs", "share": 25}, "added_cations_1e14_per_cm2": {"Cs": 1.81, "Dy": 5.44}, "method": "Learned potentials made this structure. NEP89 quenched the two films, and PET-MAD relaxed them, and then, with every mass set to 25 u, melted the middle of the stack at 5000 K, held it at 3200 K for 4.5 ps, cooled it to 1400 K in 9 ps and then to 100 K, and relaxed it. r²SCAN in our DFT code at 500 eV (PAW, Γ point, dipole correction) then relaxed it for up to 12 steps, towards 0.12 eV/Å. Atoms tagged 0 stayed where the potentials put them, and those tagged 2 moved as one body. The undoped stacks' and crystalline oxides' values were calculated beforehand in our DFT code, with the same PAW files. A threshold shift is the vacuum step of a blank, which is the same stack with a layer of HfO₂, less this stack's. The learned potential is poor for open 4f shells, so it melted Y in place of Dy, and only the DFT relaxation tells the two apart. There Dy is trivalent, with its 4f electrons held in the core, so their levels are left out of the gap.", "check_against_measurements": "This method missed its check: for six elements, differences between mean shifts were 0.32 V off, where 0.25 was allowed and predicting no change gives 0.44. That supports a large change's direction, and not its size. The other quantities are unchecked. No measured shift was compared for Cs. Measured with Dy alone, in other stacks: about −0.25 V from a 1 nm cap, of which an unknown share reached the interface (Van Elshocht et al., Journal of Vacuum Science and Technology B 27, 209, 2009).", "limits": "There is no silicon channel, gate metal or fixed charge, and the layer was put at the interface by hand. The potentials have no explicit long-range electrostatics. PET-MAD's energies favour large dipoles more than r²SCAN's do, so it probably exaggerates differences between layers. The slab's free faces can set its gap. The melt's height is fixed by an assumed volume for each oxide, which the added thickness mostly repeats.", "note": "This is one small glass. Its step scatters from glass to glass by 0.6 to 1.2 V, depending on the layer, so only the mean of many is a prediction. A state's shares are as our DFT code divides it among the atoms, and another division would give other shares.", "caution": "Some of these results are doubtful; see the notes after them.", "zero_of_the_shifts": "The blank only adds HfO₂ to HfO₂, which should shift nothing, yet its vacuum step lies 0.26 ± 0.05 V from that of the stack with no layer, for an unknown cause. So the zero of these shifts is unsure by about that much, and those from the blank were mostly more negative than the measured ones.", "threshold_shift_of_all_cells_V": {"mean": -0.76, "standard_error": 0.079, "cells": 125, "mean_from_the_stack_with_no_layer": -0.489}, "r2SCAN": {"vacuum_step_hafnia_less_silica_eV": -1.804, "slab_gap_eV": 3.117, "highest_filled_state_shares": {"O": 0.93, "Si": 0.04, "Hf": 0.0, "Cs": 0.03, "Dy": 0.0}, "lowest_empty_state_shares": {"O": 0.4, "Si": 0.0, "Hf": 0.6, "Cs": 0.0, "Dy": 0.0}, "threshold_shift_V": -0.101, "largest_force_left_eV_per_angstrom": 0.412, "dopants": {"Cs": {"effective_coordination_number": 4.89, "oxygen_bond_angstrom": 3.096, "share_of_its_oxygens_on_Si": 0.88, "share_of_its_oxygens_on_Hf": 0.12}, "Dy": {"effective_coordination_number": 5.86, "oxygen_bond_angstrom": 2.282, "share_of_its_oxygens_on_Si": 0.43, "share_of_its_oxygens_on_Hf": 0.68}}, "Si_O_Si_bridges": 42, "oxygens_on_one_Si": 12, "O_O_bonds": 0}, "structure_from_the_learned_potentials": {"cell_angstrom": [10.5, 10.5, 30.0], "elements": "O O O O O Si O Si O O O O Si O Si O Si O Si O O O O Si O Si Si Si O Si O O O Si O Si Si O Si Si O O Si O O Si O Si O O O O O O O Si Si O O O O Si O O O O O O Si O O Si O Hf O O O O Hf Hf O O Hf O O Hf O O Hf O Hf O O O O O Hf O Hf O O O O O O O Hf O O O Hf Hf Hf O O Hf O Hf Hf O O O Hf Hf Hf O O O O O O Hf Hf Hf O O Hf O O O O O O Hf Cs Dy O O Dy O O O Dy O O Dy O Dy O Dy Cs O", "tags": "000101110101011001100000000101101110000000101101110011000101111110111101122221211211221121212222121122221221211221121212221111222112111211111212111111111111111111", "positions_angstrom": [[1.98, 3.914, 8.181], [7.871, 2.614, 8.298], [5.545, 5.747, 6.802], [3.474, 6.271, 9.842], [4.013, 0.08, 6.222], [2.131, 0.867, 12.555], [5.644, 5.427, 10.804], [0.94, 5.834, 11.638], [9.98, 6.447, 5.421], [7.888, 6.609, 11.109], [4.756, 4.007, 8.57], [6.459, 0.166, 12.11], [0.583, 4.335, 8.91], [7.423, 9.782, 9.823], [3.044, 7.504, 10.896], [0.914, 9.46, 9.16], [7.845, 2.907, 6.683], [2.158, 2.501, 12.807], [2.246, 10.221, 9.707], [8.814, 4.104, 6.162], [8.344, 1.584, 5.848], [6.611, 7.559, 8.48], [1.002, 4.284, 5.767], [5.262, 9.753, 6.838], [1.362, 9.98, 6.646], [8.335, 0.04, 6.37], [10.143, 5.045, 6.261], [9.746, 10.382, 13.591], [5.351, 8.254, 6.215], [8.513, 5.219, 11.775], [0.819, 0.212, 13.226], [2.798, 0.661, 8.474], [8.546, 10.344, 17.13], [7.801, 0.087, 11.237], [3.48, 0.248, 13.128], [9.176, 7.733, 6.059], [5.084, 4.227, 7.001], [10.095, 8.07, 7.356], [2.203, 3.553, 6.592], [0.196, 9.522, 7.711], [6.27, 3.27, 6.433], [4.989, 9.603, 8.426], [3.015, 3.849, 12.51], [9.394, 0.018, 7.625], [8.458, 1.489, 10.654], [4.346, 4.865, 9.961], [2.123, 1.965, 6.288], [6.303, 6.806, 11.354], [8.939, 9.847, 12.196], [7.841, 4.875, 13.15], [6.756, 10.362, 6.71], [8.835, 9.25, 5.441], [1.457, 7.292, 11.235], [5.658, 8.162, 10.701], [10.26, 2.956, 9.083], [2.582, 0.539, 6.875], [6.294, 7.138, 6.932], [3.169, 8.981, 10.231], [7.734, 7.048, 6.251], [6.212, 7.222, 12.945], [8.526, 4.09, 10.592], [6.84, 6.408, 16.693], [9.978, 5.824, 12.281], [1.934, 5.094, 12.682], [1.987, 0.706, 10.936], [10.331, 5.324, 7.863], [3.598, 3.832, 10.973], [0.88, 4.95, 10.318], [8.75, 2.747, 9.677], [4.121, 4.221, 13.603], [3.7, 4.014, 6.184], [6.177, 8.877, 9.334], [6.967, 10.45, 18.993], [1.745, 7.316, 23.052], [5.242, 0.634, 24.579], [10.494, 0.947, 22.753], [5.241, 3.441, 24.517], [10.287, 7.836, 18.828], [8.745, 2.066, 23.047], [5.31, 1.176, 19.072], [10.312, 2.472, 18.763], [1.742, 0.634, 24.574], [3.387, 3.771, 20.338], [8.756, 10.146, 20.684], [5.246, 8.694, 24.525], [5.245, 7.318, 23.056], [4.962, 10.181, 17.429], [1.684, 7.575, 20.797], [3.495, 9.982, 24.151], [3.51, 7.972, 18.841], [10.496, 9.984, 24.149], [7.189, 7.94, 18.92], [3.494, 0.948, 22.759], [8.745, 5.881, 24.577], [5.24, 5.88, 24.579], [6.998, 8.726, 22.574], [10.462, 3.761, 20.333], [10.494, 6.2, 22.757], [8.752, 1.005, 19.075], [5.277, 7.658, 20.945], [1.743, 5.88, 24.572], [3.494, 6.201, 22.757], [1.741, 3.441, 24.512], [6.994, 6.202, 22.764], [1.665, 4.886, 20.561], [3.488, 3.47, 22.562], [10.492, 4.73, 24.141], [5.012, 10.172, 20.423], [10.494, 8.721, 22.571], [10.451, 5.31, 18.763], [8.756, 6.461, 19.167], [3.49, 4.73, 24.143], [5.243, 2.066, 23.05], [8.722, 2.311, 20.86], [6.658, 9.12, 15.005], [6.996, 9.984, 24.155], [5.314, 2.229, 20.9], [1.743, 2.066, 23.043], [6.959, 9.076, 20.526], [1.747, 8.692, 24.52], [8.743, 3.442, 24.516], [10.489, 3.472, 22.558], [1.677, 6.441, 18.975], [6.84, 9.292, 17.027], [0.001, 9.055, 20.449], [1.866, 10.129, 20.409], [6.992, 3.475, 22.564], [6.994, 0.951, 22.765], [8.746, 8.693, 24.529], [3.8, 7.426, 12.319], [3.322, 5.248, 18.784], [6.992, 4.731, 24.148], [6.964, 3.567, 20.477], [3.445, 8.951, 20.571], [8.761, 7.569, 20.92], [8.749, 0.635, 24.576], [3.35, 8.738, 16.842], [1.704, 2.408, 20.801], [5.312, 4.722, 20.432], [3.612, 2.311, 18.839], [6.95, 2.424, 18.8], [3.503, 8.724, 22.569], [8.557, 4.872, 20.409], [8.745, 7.32, 23.057], [6.527, 2.462, 14.127], [5.038, 9.352, 13.19], [5.545, 7.376, 17.067], [3.866, 8.205, 15.019], [10.476, 9.116, 16.838], [1.746, 7.432, 17.089], [9.766, 9.011, 14.577], [1.969, 10.178, 17.017], [5.176, 6.44, 19.108], [8.17, 7.411, 16.524], [7.148, 5.507, 18.028], [4.558, 6.273, 14.143], [9.081, 1.141, 14.246], [1.654, 1.186, 18.838], [10.416, 10.361, 18.829], [8.043, 7.58, 14.195], [10.338, 3.528, 14.801], [6.51, 5.796, 15.27]]}, "structure_after_r2SCAN": {"cell_angstrom": [10.5, 10.5, 30.0], "elements": "O O O O O Si O Si O O O O Si O Si O Si O Si O O O O Si O Si Si Si O Si O O O Si O Si Si O Si Si O O Si O O Si O Si O O O O O O O Si Si O O O O Si O O O O O O Si O O Si O Hf O O O O Hf Hf O O Hf O O Hf O O Hf O Hf O O O O O Hf O Hf O O O O O O O Hf O O O Hf Hf Hf O O Hf O Hf Hf O O O Hf Hf Hf O O O O O O Hf Hf Hf O O Hf O O O O O O Hf Cs Dy O O Dy O O O Dy O O Dy O Dy O Dy Cs O", "tags": "000101110101011001100000000101101110000000101101110011000101111110111101122221211211221121212222121122221221211221121212221111222112111211111212111111111111111111", "positions_angstrom": [[1.98, 3.914, 8.181], [7.871, 2.614, 8.298], [5.545, 5.747, 6.802], [3.421, 6.272, 9.667], [4.013, 0.08, 6.222], [2.094, 0.84, 12.523], [5.556, 5.378, 10.712], [0.893, 5.906, 11.592], [9.98, 6.447, 5.421], [7.767, 6.614, 11.053], [4.756, 4.007, 8.57], [6.439, 0.138, 11.995], [0.583, 4.335, 8.91], [7.425, 9.819, 9.712], [3.011, 7.474, 10.748], [0.914, 9.46, 9.16], [7.845, 2.907, 6.683], [1.993, 2.485, 12.762], [2.239, 10.228, 9.694], [8.814, 4.104, 6.162], [8.344, 1.584, 5.848], [6.611, 7.559, 8.48], [1.002, 4.284, 5.767], [5.262, 9.753, 6.838], [1.362, 9.98, 6.646], [8.335, 0.04, 6.37], [10.143, 5.045, 6.261], [9.72, 10.222, 13.402], [5.351, 8.254, 6.215], [8.52, 5.287, 11.673], [0.821, 0.051, 13.142], [2.798, 0.661, 8.474], [8.033, 10.103, 16.738], [7.779, 0.109, 11.126], [3.491, 0.309, 13.074], [9.176, 7.733, 6.059], [5.084, 4.227, 7.001], [10.095, 8.07, 7.356], [2.203, 3.553, 6.592], [0.196, 9.522, 7.711], [6.27, 3.27, 6.433], [4.989, 9.603, 8.426], [2.854, 3.834, 12.458], [9.394, 0.018, 7.625], [8.395, 1.56, 10.647], [4.238, 4.847, 9.897], [2.123, 1.965, 6.288], [6.168, 6.748, 11.287], [8.98, 9.88, 11.956], [7.978, 4.958, 13.12], [6.756, 10.362, 6.71], [8.835, 9.25, 5.441], [1.437, 7.328, 11.121], [5.661, 8.193, 10.692], [10.26, 2.956, 9.083], [2.582, 0.539, 6.875], [6.294, 7.138, 6.932], [3.186, 8.997, 10.205], [7.734, 7.048, 6.251], [6.084, 7.025, 12.885], [8.523, 4.138, 10.541], [6.501, 6.014, 16.333], [9.911, 6.048, 12.147], [1.799, 5.108, 12.672], [1.971, 0.722, 10.903], [10.331, 5.324, 7.863], [3.432, 3.867, 10.916], [0.836, 4.952, 10.322], [8.746, 2.772, 9.656], [3.974, 4.157, 13.537], [3.7, 4.014, 6.184], [6.183, 8.888, 9.309], [6.444, 10.391, 18.522], [1.229, 7.231, 22.492], [4.726, 0.548, 24.02], [9.978, 0.861, 22.193], [4.725, 3.355, 23.958], [9.824, 7.776, 18.334], [8.229, 1.981, 22.487], [4.814, 1.123, 18.557], [9.794, 2.416, 18.223], [1.226, 0.548, 24.015], [2.88, 3.698, 19.793], [8.254, 10.056, 20.147], [4.73, 8.608, 23.966], [4.73, 7.232, 22.496], [4.497, 10.041, 16.922], [1.205, 7.499, 20.252], [2.979, 9.897, 23.591], [3.064, 7.896, 18.275], [9.98, 9.899, 23.589], [6.63, 7.839, 18.386], [2.978, 0.862, 22.2], [8.229, 5.796, 24.017], [4.724, 5.794, 24.019], [6.482, 8.64, 22.014], [9.959, 3.692, 19.797], [9.978, 6.114, 22.197], [8.237, 0.913, 18.55], [4.76, 7.574, 20.399], [1.227, 5.795, 24.013], [2.978, 6.115, 22.197], [1.225, 3.355, 23.952], [6.478, 6.116, 22.204], [1.17, 4.813, 20.025], [2.972, 3.385, 22.002], [9.976, 4.644, 23.582], [4.486, 10.101, 19.895], [9.978, 8.635, 22.011], [9.973, 5.241, 18.225], [8.295, 6.388, 18.641], [2.974, 4.645, 23.583], [4.727, 1.981, 22.49], [8.188, 2.23, 20.308], [6.453, 8.845, 14.659], [6.48, 9.898, 23.595], [4.847, 2.153, 20.343], [1.227, 1.98, 22.484], [6.443, 8.996, 19.994], [1.232, 8.606, 23.961], [8.227, 3.357, 23.956], [9.973, 3.386, 21.999], [1.18, 6.38, 18.428], [6.332, 9.088, 16.62], [-0.478, 9.011, 19.921], [1.394, 10.057, 19.842], [6.476, 3.389, 22.004], [6.478, 0.866, 22.206], [8.23, 8.607, 23.969], [3.796, 7.281, 12.127], [2.81, 5.167, 18.221], [6.476, 4.646, 23.588], [6.482, 3.546, 19.881], [2.954, 8.862, 20.019], [8.236, 7.5, 20.37], [8.233, 0.549, 24.017], [2.831, 8.764, 16.347], [1.191, 2.33, 20.266], [4.773, 4.639, 19.93], [3.115, 2.246, 18.3], [6.446, 2.352, 18.232], [2.987, 8.639, 22.01], [8.126, 4.801, 19.933], [8.23, 7.234, 22.497], [6.446, 2.408, 13.903], [4.953, 9.265, 12.924], [5.185, 7.021, 16.453], [3.539, 8.221, 14.644], [10.039, 9.072, 16.406], [1.247, 7.404, 16.585], [9.61, 8.749, 14.224], [1.477, 10.198, 16.538], [4.664, 6.333, 18.579], [7.896, 6.929, 16.26], [6.635, 5.259, 17.79], [4.381, 6.213, 14.087], [9.112, 0.901, 14.258], [1.146, 1.159, 18.304], [9.935, 10.328, 18.341], [7.994, 7.194, 13.955], [10.255, 3.38, 14.797], [6.233, 5.243, 14.999]]}, "notes_on_the_results": {"known_limit": "Where our DFT code holds a lanthanide's 4f shell in the core, it uses pslibrary's PAW files with an added f projector. That projector was set by agreement with VASP, so a repeat in VASP isn't wholly independent. "}, "run_times": ["melt and quench of 2 cells with the learned potential PET-MAD, 64 runs (162 atoms): 1,912 to 5,877 s each on 4 vCPUs (AMD EPYC, Intel Xeon).", "r²SCAN relaxation in our DFT code, 126 runs (162 atoms): 134 to 1,678 s each on 16 vCPUs (AMD EPYC, Intel Xeon).", "HSE06 single point in our DFT code, 4 runs (162 atoms): 499 to 772 s each on 16 vCPUs (AMD EPYC)."]}